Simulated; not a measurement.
{"formula": "Zr2N2Se", "space_group": "P-3m1", "property": "band gap", "method": {"name": "HSE06, without phonons or spin–orbit coupling, but for the values that name the coupling", "program": "dft", "known_error": "In our tests on 150 semiconductors to which it gave 1 to 4 eV, HSE06 missed the measured gap by 0.3 eV on average, and was up to about 1 eV too narrow in ionic ones."}, "caution": "The crystal's structure or ground state is in some doubt; see the notes after the results.", "values": {"band_gap_eV": 1.14, "gap_type": "indirect", "valence_top_at": "Γ", "conduction_bottom_at": "K", "least_direct_gap_eV": 2.48, "least_direct_gap_at": "K", "band_gap_with_spin_orbit_eV": 1.11}, "structure": {"cell": {"a": 3.649, "c": 6.657}, "sites": [["Zr", "2d", "1/3", "2/3", 0.3045], ["N", "2d", "1/3", "2/3", 0.6306], ["Se", "1a", 0, 0, 0]], "relaxed_in": "r²SCAN", "starting_structure": "a calculated one from the Materials Project"}, "ground_state": {"method": "r²SCAN", "program": "dft", "energy_above_hull_meV_per_atom": 13, "band_gap_eV": 0.66, "magnetic_order": "none"}, "notes_on_the_results": {"notes": ["The gap with spin–orbit coupling is HSE06's, less the 0.03 eV that the coupling takes from the gap in r²SCAN on this structure.", "The remaining notes are on the crystal's structure and ground state.", "The crystal lies 13 meV per atom above another structure of this formula, one from the Materials Project in space group P6_3/mmc."]}, "run_times": {"this_property": ["HSE06 single point with band energies (5 atoms, 243 k-points, bands at 1 k-point): 12 s on 16 vCPUs (AMD EPYC).", "r²SCAN+SOC single point with band energies (5 atoms, 243 k-points, with a search for the band edges over many further k-points): 5 s on 16 vCPUs (Intel Xeon).", "Together these used 4.5 vCPU-minutes.", "Of these, the runs added for a study of the band edges with spin–orbit coupling (methods run: r²SCAN+SOC) used 80 vCPU-seconds.", "A calculation may also rest on runs that weren't added for it."]}}